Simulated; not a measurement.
{"formula": "NaCaRhCl6", "space_group": "P-31c", "property": "band gap", "method": {"name": "HSE06, without phonons or spin–orbit coupling, but for the values that name the coupling", "program": "dft", "known_error": "In our tests on 13 compounds of Ru, Rh or Os without moments, to which it gave under 2.3 eV, HSE06's gap was always wider than the measured one, by 0.35 eV on average."}, "notes": ["If this gap lies between the filled and the empty d levels of Rh, excitations within that shell can absorb light far below it.", "HSE06's band edges were sought on its k-mesh, at points where the ground state's bands lie at or near their edges, and where its own levels pointed to a narrower gap. So a place that symmetry doesn't fix is usually taken from those bands, and is only rough.", "Coordinates of k are in the reciprocal axes of the conventional cell."], "structure": {"cell": {"a": 6.548, "c": 11.671}, "sites": [["Na", "2b", 0, 0, 0], ["Ca", "2c", "1/3", "2/3", 0.25], ["Rh", "2d", "2/3", "1/3", 0.25], ["Cl", "12i", 0.0417, 0.3764, 0.6309]], "relaxed_in": "r²SCAN+rVV10", "starting_structure": "a calculated one from the Alexandria database"}, "values": {"band_gap_eV": 3.51, "gap_type": "direct", "valence_top_at": "near k = (0.5, −0.25, 0.33)", "conduction_bottom_at": "near k = (0.5, −0.25, 0.33)", "least_direct_gap_eV": 3.51, "band_gap_with_spin_orbit_eV": 3.49}, "ground_state": {"method": "r²SCAN+rVV10", "program": "dft", "energy_above_hull_meV_per_atom": 37, "band_gap_eV": 2.15, "magnetic_order": "none"}, "notes_on_the_results": {"notes": ["The valence bands are as high at a point near k = (0.53, −0.07, 0.33), to within 0.01 eV.", "The gap with spin–orbit coupling is HSE06's, less the 0.02 eV that the coupling takes from the gap in r²SCAN on this structure."]}, "run_times": {"this_property": ["HSE06 single point with band energies (18 atoms, 32 k-points, bands at 3 k-points): 45 s on 16 vCPUs (Intel Xeon).", "r²SCAN single point, 2 runs (18 atoms): 6 s (32 k-points) and 23 s (144 k-points) on 4 vCPUs.", "r²SCAN single point with band energies, 2 runs (18 atoms, 32 k-points): 5 s (bands at 25 k-points) and 11 s (bands at 32 k-points) on 16 vCPUs.", "r²SCAN single point with band energies (18 atoms, 32 k-points, bands at 15 k-points): 13 s on 4 vCPUs (AMD EPYC).", "r²SCAN+SOC single point with band energies (18 atoms, 32 k-points, with a search for the band edges over many further k-points): 20 s on 16 vCPUs (Intel Xeon).", "Together these used 24 vCPU-minutes.", "Of these, the runs added for a study of the band edges with spin–orbit coupling (methods run: r²SCAN, r²SCAN+SOC) used 12 vCPU-minutes.", "A calculation may also rest on runs that weren't added for it."]}}